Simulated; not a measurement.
{"formula": "WPd8", "space_group": "I4/mmm", "property": "plasma frequency and Fermi velocity", "method": {"name": "r²SCAN", "program": "The DFT code and BoltzTraP2 26.3.1", "known_error": "In our tests on 28 metals, its plasma frequencies missed the measured ones by 13% in the median and were mostly too high, most of all in the magnets Fe and FeSn, at 1.7 and 2.6 times the measured."}, "notes": ["BoltzTraP2 interpolated the bands from 357 irreducible k-points. The sums over the Fermi surface are at 300 K, without spin–orbit coupling. The plasma frequency is Drude's, unscreened. All electrons are taken to have one mean free path λ, which isn't calculated. Correlations that make electrons heavier are left out."], "values": {"plasma_frequency_eV": 4.48, "rms_fermi_velocity_1e5_m_per_s": 4.16, "resistivity_times_mean_free_path_1e-16_ohm_m2": 11.8, "lowest_plasma_frequency_eV": 4.29, "highest_plasma_frequency_eV": 4.58, "resistivity_times_mean_free_path_along_best_axis_1e-16_ohm_m2": 11.7, "resistivity_times_mean_free_path_along_worst_axis_1e-16_ohm_m2": 12.1}, "structure": {"cell": {"a": 8.258, "c": 3.922}, "sites": [["W", "2a", 0, 0, 0], ["Pd", "8h", 0.3383, 0.3383, 0], ["Pd", "8i", 0.3274, 0, 0]], "relaxed_in": "r²SCAN", "starting_structure": "a calculated one, made by putting other elements into a structure from the Materials Project or the Crystallography Open Database and relaxing it with the learned potential PET-OMat"}, "ground_state": {"method": "r²SCAN", "program": "dft", "energy_above_hull_meV_per_atom": 0, "magnetic_order": "none"}, "notes_on_the_results": {"notes": ["The plasma frequency is 4.58 eV in the ab plane and 4.29 along c, with a root mean square of 4.48.", "The resistivity times λ is 11.7 × 10⁻¹⁶ Ω m² in the ab plane and 12.1 along c, with a harmonic mean of 11.8."]}, "run_times": {"this_property": ["r²SCAN single point with band energies, 2 runs (9 atoms, 320 k-points): 20 s (bands at 78 k-points) and 27 s (bands at 159 k-points) on 4 vCPUs (AMD EPYC).", "r²SCAN single point with band energies, 3 runs (9 atoms, 320 k-points): from 9 s to 13 s (both of those: bands at 320 k-points) on 16 vCPUs (AMD EPYC), summing to 35 s.", "BoltzTraP2, band interpolation and Boltzmann transport, 3 runs (9 atoms, 7 bands): from 6 s (78 irreducible k-points) to 8 s (357 irreducible k-points) on 4 vCPUs (Intel Xeon), summing to 20 s.", "Together these used 14 vCPU-minutes."]}}